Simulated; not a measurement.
{"formula": "Ca3SnTe4", "space_group": "Cmmm", "property": "relaxed structure and formation energy", "method": {"name": "r²SCAN+rVV10", "program": "our DFT code"}, "notes": ["A learned potential took the relaxation's first steps, and DFT finished it. No distortion of lower symmetry was looked for, except any that an order of spins or orbitals brings, so the crystal may be unstable against one.", "The values with spin–orbit coupling rest on a further run, with no atom moved. All the others leave it out. In our tests on six compounds, our DFT code and VASP differed by 0.01 eV per atom on average in the coupling's effect on the formation energy.", "The hull is built from a list of measured and predicted phases of these elements, in the same method. Most of those were relaxed by a learned potential and then loosely by DFT, which in a few left the potential's cell as it was.", "A label such as Ca1 counts that element's sites, in the structure's order.", "The formation energy is relative to fcc Ca, grey Sn and trigonal Te.", "Our list of phases has no other structure of this formula, so none was compared.", "The gap in r²SCAN+rVV10 is typically 20 to 30% too narrow, by our tests."], "values": {"formation_energy_eV_per_atom": -1.487, "energy_above_hull_meV_per_atom": 29, "cohesive_energy_eV_per_atom": 4.0, "band_gap_eV": 1.89, "gap_is_direct": false, "least_direct_gap_eV": 2.09, "density_g_per_cm3": 4.83, "volume_Å3_per_atom": 32.21, "magnetic_order": "none", "formation_energy_with_spin_orbit_eV_per_atom": -1.476, "band_gap_with_spin_orbit_eV": 1.83, "least_direct_gap_with_spin_orbit_eV": 1.99, "dimensions_of_bonding": 3, "is_polar": false, "nearest_neighbours_Å": {"Ca–Te": 3.18, "Sn–Te": 3.18}, "neighbours": {"Ca1": "6 Te at 3.18 Å [CaTe₆ octahedron]", "Ca2": "6 Te at 3.18 Å [CaTe₆ octahedron]", "Sn": "6 Te (2 at 3.18 and 4 at 3.19 Å) [SnTe₆ octahedron]", "Te1": "4 Ca at 3.18 Å and 2 Sn at 3.19 Å", "Te2": "5 Ca at 3.18 Å and 1 Sn at 3.18 Å"}, "lowest_mixture_of_other_formulas": [{"formula": "CaTe", "space_group": "Fm-3m", "share_of_atoms": 0.75, "formation_energy_eV_per_atom": -1.927, "structure_is_from": "the Materials Project"}, {"formula": "SnTe", "space_group": "Fm-3m", "share_of_atoms": 0.25, "formation_energy_eV_per_atom": -0.283, "structure_is_from": "the Materials Project"}], "energy_above_that_mixture_meV_per_atom": 29}, "structure": {"cell": {"a": 9.014, "b": 12.731, "c": 4.491}, "sites": [["Ca", "2a", 0, 0, 0], ["Ca", "4f", 0.25, 0.25, 0.5], ["Sn", "2b", 0.5, 0, 0], ["Te", "4h", 0.2492, 0, 0.5], ["Te", "4i", 0, 0.2498, 0]], "relaxed_in": "r²SCAN+rVV10", "before_relaxation": {"source": "a calculated one from the Alexandria database", "space_group": "Cmmm", "cell": {"a": 9.085, "b": 12.843, "c": 4.525}, "sites": [["Ca", "2a", 0, 0, 0], ["Ca", "4f", 0.25, 0.25, 0.5], ["Sn", "2b", 0.5, 0, 0], ["Te", "4h", 0.2484, 0, 0.5], ["Te", "4i", 0, 0.2496, 0]]}}, "notes_on_the_results": {"notes": ["Through its 6 Te, Ca1 shares edges with 10 Ca and 2 Sn, and corners with 6 Sn. Through its 6 Te, Ca2 shares edges with 8 Ca and 4 Sn, and corners with 6 Ca (Ca–Te–Ca 180°). Through its 6 Te, Sn shares edges with 10 Ca and 2 Sn, and corners with 6 Ca.", "The relaxed crystal is itself among the listed phases, one from Alexandria.", "No moments survive from a start with parallel spins.", "The band gap is indirect, from a point near k = (0.59, 0.02, 0) to Γ. The least direct gap lies at the zone-boundary point k = (0.5, 0.5, 0). Here k is in the reciprocal axes of the conventional cell."], "on_the_method": {"known_error": "On compounds with a large volume per atom in our tests, it missed measured formation enthalpies by 0.06 eV per atom and volumes by 1.7% on average. Its competing phases and elements may have used any of our builds. Put on one zero, their energies agreed within 0.13 meV per atom in nine of ten, but about one magnetic run in fifty ended in another state."}}, "run_times": {"relaxation_and_ground_state": ["The learned potential PET-MAD, first guess at the structure, which DFT may not use (8 atoms): 19 s on 4 vCPUs (AMD EPYC).", "Our DFT code, r²SCAN+rVV10 single point, 3 runs (8 atoms): from 7 s (32 k-points) to 13 s (144 k-points) on 4 vCPUs (AMD EPYC), summing to 31 s.", "Our DFT code, r²SCAN+rVV10 relaxation (8 atoms, 32 k-points, 5 steps): 15 s on 4 vCPUs (AMD EPYC).", "Our DFT code, r²SCAN+rVV10 single point with band energies, 2 runs (8 atoms, 32 k-points): 11 s (bands at 14 k-points) and 18 s (bands at 64 k-points) on 4 vCPUs (AMD EPYC).", "Our DFT code, r²SCAN+rVV10+SOC single point with band energies (8 atoms, 32 k-points, bands at 10 k-points): 9 s on 16 vCPUs (AMD EPYC).", "Together these used 8.7 vCPU-minutes."]}}